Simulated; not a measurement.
{"formula": "TiV4Mn", "space_group": "C2/m", "property": "plasma frequency and Fermi velocity", "method": {"name": "r²SCAN", "program": "The DFT code and BoltzTraP2 26.3.1", "known_error": "In our tests on 28 metals, its plasma frequencies missed the measured ones by 13% in the median and were mostly too high, most of all in the magnets Fe and FeSn, at 1.7 and 2.6 times the measured."}, "notes": ["BoltzTraP2 interpolated the bands from 6882 irreducible k-points. The sums over the Fermi surface are at 300 K, without spin–orbit coupling. The plasma frequency is Drude's, unscreened. All electrons are taken to have one mean free path λ, which isn't calculated. Correlations that make electrons heavier are left out.", "These are the figures of the magnetic order that is given, and can change much with that order.", "The remaining notes are on the crystal's structure and ground state.", "r²SCAN can give a metal moments that are too large, or that the real one lacks, and can choose the wrong order."], "values": {"plasma_frequency_eV": 3.14, "rms_fermi_velocity_1e5_m_per_s": 2.29, "resistivity_times_mean_free_path_1e-16_ohm_m2": 12.9, "lowest_plasma_frequency_eV": 2.8, "highest_plasma_frequency_eV": 3.51, "resistivity_times_mean_free_path_along_best_axis_1e-16_ohm_m2": 11.2, "resistivity_times_mean_free_path_along_worst_axis_1e-16_ohm_m2": 14.3}, "structure": {"cell": {"a": 9.148, "b": 4.206, "c": 5.375, "beta": 126.27}, "sites": [["Ti", "2a", 0, 0, 0], ["V", "4i", 0.3214, 0, 0.6482], ["V", "4i", 0.3419, 0, 0.1684], ["Mn", "2c", 0, 0, 0.5]], "relaxed_in": "r²SCAN", "starting_structure": "a calculated one from the Alexandria database"}, "ground_state": {"method": "r²SCAN", "program": "dft", "energy_above_hull_meV_per_atom": 55, "magnetic_order": "antiferromagnetic"}, "notes_on_the_results": {"notes": ["The plasma frequency is 3.51 eV at 11° from c, 3.06 at 11° from the normal to the bc plane and 2.80 along b, with a root mean square of 3.14. On their own k-mesh, these sums have 1.00 states per eV and atom at the Fermi level.", "The resistivity times λ is 11.2 × 10⁻¹⁶ Ω m² at 7° from c, 13.7 at 7° from the normal to the bc plane and 14.3 along b, with a harmonic mean of 12.9."]}, "run_times": {"this_property": ["r²SCAN single point with band energies, 25 runs (12 atoms, 540 k-points, spin-polarised): from 28 s (bands at 493 k-points) to 54 s (bands at 573 k-points) on 16 vCPUs (AMD EPYC), summing to 18 min.", "BoltzTraP2, band interpolation and Boltzmann transport, 4 runs (12 atoms, 22 bands): from 5 s (126 irreducible k-points) to 36 s (2,466 irreducible k-points) on 4 vCPUs (AMD EPYC), summing to 58 s.", "BoltzTraP2, band interpolation and Boltzmann transport (12 atoms, 22 bands, 6,882 irreducible k-points): 2.5 min on 32 vCPUs (AMD EPYC).", "Together these used 6.1 vCPU-hours."]}}